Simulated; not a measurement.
{"film": "amorphous MgAl₂O₄", "guest": "Au", "method": "Plane-wave PAW DFT in our DFT code, at Γ, in fixed periodic cells with one added atom of the guest. Many starts were proposed by a learned potential, and r²SCAN found every structure here, with a cutoff of 330 eV, coarse grids and a held total spin. Energies are single points at those structures, with a free spin and the program's search for lower electronic states, in r²SCAN, r²SCAN+rVV10 and PBEsol at 570 eV, and in HSE06 and DD-PBE0 at 510 eV. (The cutoffs are smooth, and the program's warnings quote their upper ends, 10% higher.) Another method may prefer another site, spin or path than r²SCAN's. DD-PBE0 is PBE0 with 1/ε∞ of exact exchange, here 0.36. A full shell with a wide gap was tested for a magnetic state only in r²SCAN. There is no spin–orbit coupling, and no thermal or zero-point term. A cell's highest filled and lowest empty Kohn–Sham levels are given where they lie at the guest, shifted for its images, which can put them outside the gap.", "cells": "The film is modelled by 6 periodic cells, with no surface, which were chosen from 8 for a low energy and a wide gap. First the learned potential PET-MAD-S 1.6 quenched them from the melt at a median rate of about 60 K/ps, with springs to keep hot anions from pairing. r²SCAN, in an earlier build of our DFT code, then aged each by keeping whichever of over 100 local disturbances lowered it, and r²SCAN+rVV10 relaxed it to zero stress. This record uses 2 of them.", "check_against_measurements": "We found no measured energy of solution or charge level to check these against. Ten ions' bonds in silica, two silicate glasses and As₂Se₃ were a mean of 3.7% from those in X-ray absorption, and mostly too long, which missed our mark of 3%. The measured ions have compensating charges nearby, which these lack, and six are in a glass of another composition.", "known_errors": "Cells scatter by a median 0.14 eV, and in 10 trials another seed's first search moved the stablest energy by a mean of 0.15 eV (each about 6% of a typical one), and at worst by 0.65 eV. In cells four times as large, 9 energies at charge +1 moved by a mean of 0.02 eV (about 1%), 16 at +2 by 0.10 eV (2%), and 10 at higher charges by 0.25 eV (5%), and at worst by 0.53 eV. About a tenth of charged sites have a potential that is centred away from the guest, and can be further off. VASP's r²SCAN, at the same structures, differed from 21 energies of solution by a mean of 0.04 eV (1.5%). A search twice as hard found a site over 0.1 eV lower for 16 of 81 charges, and ended that much higher for 3. Real films have rarer and deeper sites, and other defects, than a few small cells do, and their density may differ.", "film_alone": {"atoms_in_a_cell": {"Al": 30, "Mg": 15, "O": 60}, "density_g_per_cm3": 3.11, "r²SCAN_permittivity_at_Γ_as_a_median_of_three_cells": {"static": 8.49, "optical": 2.79}, "gap_at_Γ_eV": {"r²SCAN": 4.29, "r²SCAN+rVV10": 4.22, "PBEsol": 3.54, "HSE06": 5.33, "DD-PBE0": 7.17}}, "definitions": "An energy of solution is that of moving one atom from its own crystal (fcc Au, relaxed in each semilocal method on a dense mesh), or from the vacuum, to the lowest site found in a cell. Any electrons go to or from the middle of that method's gap. A real contact sets another Fermi level, and each eV higher adds the charge × 1 eV, so a negative energy needn't mean that the metal dissolves. A charge is the whole cell's, and needn't be the guest's oxidation state. Its images are corrected by Kumagai and Oba's scheme. Charges from −1 to +3 were tried. A learned potential relaxed over 100 starts in a cell, in its voids and its bonds, and at each charge r²SCAN relaxed the lowest few and some others. In cell 1 r²SCAN also started from low sites found there for Ti, Ir and W. In cell 2 r²SCAN also started from low sites found there for W, Ru and Ir. The guest replaces no atom, so a slow reaction with the film could end lower. A charge has values only if r²SCAN leaves no loose electron, hole or spin in the film in at least half of the cells, though the film's own bonds may take up or give a pair of electrons. A level under 0 or over the gap lies in a band. Two of the film's atoms count as bonded up to 0.33 Å over their covalent radii's sum, unless both are Si, Ge, B or P and they share two or more N, O or C neighbours. A bond is listed as broken or made only if their distance also changes by over 0.5 Å, and a metal's contacts with metals, Si or Ge aren't listed.", "stablest_charge_at_mid-gap": {"r²SCAN": "+1", "r²SCAN+rVV10": "+1", "PBEsol": "+1", "HSE06": "+1", "DD-PBE0": "+1"}, "its_mean_energy_of_solution_eV": {"from_its_crystal": {"r²SCAN": 2.59, "r²SCAN+rVV10": 2.46, "PBEsol": 2.39}, "from_the_free_atom": {"r²SCAN": -0.84, "r²SCAN+rVV10": -1.35, "PBEsol": -1.34, "HSE06": -0.5, "DD-PBE0": -0.68}}, "references'_moments_μB": {"the_free_atom": 1.0}, "mean_charge_levels_over_the_valence_edge_eV": {"r²SCAN": {"+3/+2": 0.16, "+2/+1": 0.23, "+1/−1": 2.41}, "r²SCAN+rVV10": {"+3/+2": 0.17, "+2/+1": 0.23, "+1/−1": 2.4}, "PBEsol": {"+3/+1": 0.1, "+1/−1": 2.08}, "HSE06": {"+3/+1": 0.96, "+1/−1": 3.34}, "DD-PBE0": {"+3/+2": 1.99, "+2/+1": 1.99, "+1/−1": 4.53}}, "methods_agree_on": {"the_stablest_charge": true, "the_sign_from_its_crystal": true, "the_sign_from_the_free_atom": true}, "by_charge": {"−1": {"mean_from_its_crystal_eV": {"r²SCAN": 3.12, "r²SCAN+rVV10": 3.04, "PBEsol": 3.01}, "mean_from_the_free_atom_eV": {"r²SCAN": -0.31, "r²SCAN+rVV10": -0.78, "PBEsol": -0.72, "HSE06": 0.87, "DD-PBE0": 1.22}, "r²SCAN_lowest_sites": {"cell 1": {"from_its_crystal_eV": 3.41, "charge_correction_in_that_eV": 0.21, "film's_bonds_changed": {"broken": {"Al–O": 1}}, "neighbours_Å": "Al 2.53, Al 2.67, Al 2.70, Al 2.73, Mg 2.77, Al 3.05, Mg 3.16", "guest's_Bader_charge_e": -0.93, "cell's_moment_μB": 0, "atoms_within_3.6_Å_of_the_guest_xyz": "Al -2.40 0.65 0.48; Al 2.36 -1.03 0.71; Al -0.88 -0.98 -2.35; Al 1.76 2.00 0.59; O -1.66 0.58 -2.11; Mg -0.22 1.89 -2.02; O 1.78 -2.03 -0.72; O -1.09 -2.35 -1.21; O 0.86 1.77 2.18; O 1.53 -1.23 2.24; O -1.79 0.64 2.29; O 2.89 0.66 0.42; O 1.33 2.50 -1.01; O -2.65 -1.19 0.77; Al 0.26 -3.02 -0.34; Mg 0.14 0.00 3.16; O -1.98 2.42 0.57; O 0.79 -0.80 -3.00; Al -0.96 2.45 2.11; O -0.42 -3.25 1.29"}, "cell 2": {"from_its_crystal_eV": 2.82, "charge_correction_in_that_eV": 0.17, "film's_bonds_changed": {"broken": {"Mg–O": 2}, "made": {"Mg–O": 3}}, "neighbours_Å": "Al 2.68, Mg 2.84, Mg 3.10, Al 3.13", "guest's_Bader_charge_e": -0.78, "cell's_moment_μB": 0, "highest_filled_level": {"over_the_film's_valence_edge_eV": 1.95, "share_on_the_guest": 0.47}, "atoms_within_3.6_Å_of_the_guest_xyz": "Al -1.00 0.15 2.48; O 0.54 1.21 2.50; Mg -2.78 -0.60 -0.07; O 2.04 2.22 -0.35; O -0.82 0.51 -2.88; Mg 2.28 1.52 1.45; O 1.17 -2.79 0.76; Al -0.90 -1.22 -2.73; O -2.39 -0.97 1.82; O -2.78 1.45 -0.50; O 0.43 -2.22 -2.25; Al 2.56 -1.76 0.88; O -2.31 -1.58 -1.69; Al -2.04 1.47 -2.12; O 2.92 -1.42 -0.90; O 1.87 0.65 -2.81; Al 0.82 -3.24 -0.88; O -1.80 2.18 2.03; O -0.17 -1.29 3.28"}}}, "0": {"mean_from_its_crystal_eV": {"r²SCAN": 3.13, "r²SCAN+rVV10": 3.03, "PBEsol": 3.03}, "mean_from_the_free_atom_eV": {"r²SCAN": -0.3, "r²SCAN+rVV10": -0.79, "PBEsol": -0.71, "HSE06": 0.46, "DD-PBE0": 0.52}, "r²SCAN_lowest_sites": {"cell 1": {"from_its_crystal_eV": 3.49, "film's_bonds_changed": {"made": {"Mg–O": 1}}, "neighbours_Å": "O 2.41, O 2.42, Al 2.49, O 2.51, Al 2.69, Al 2.77, Mg 3.21", "guest's_Bader_charge_e": -0.3, "cell's_moment_μB": 1.0, "guest's_Hirshfeld_moment_μB": 0.37, "highest_filled_level": {"over_the_film's_valence_edge_eV": 1.99, "share_on_the_guest": 0.37}, "lowest_empty_level": {"over_the_film's_valence_edge_eV": 2.69, "share_on_the_guest": 0.37}, "atoms_within_3.6_Å_of_the_guest_xyz": "O -2.15 -0.80 -0.71; O -0.95 -0.87 2.05; Al 2.40 -0.65 -0.03; O 0.45 2.41 0.52; Al -0.90 2.45 -0.69; Al -1.39 -0.32 -2.37; O 2.00 -0.92 -1.85; O 1.58 -2.44 0.04; O -1.62 1.46 -2.00; O 2.31 -0.64 1.84; O 2.82 1.10 -0.44; Al -2.18 -1.81 1.17; Al -3.10 0.53 -0.07; O -2.41 2.06 0.42; Al 0.97 -2.44 -1.83; Mg 1.98 1.13 -2.26; Mg 0.83 -1.65 2.69; O -0.73 -2.02 -2.50; Al 2.18 2.54 0.27; O 0.56 2.72 -2.18"}, "cell 2": {"from_its_crystal_eV": 2.78, "film's_bonds_changed": "none", "neighbours_Å": "O 2.59, Mg 2.99, Mg 3.06, Al 3.06", "guest's_Bader_charge_e": -0.14, "cell's_moment_μB": 1.0, "guest's_Hirshfeld_moment_μB": 0.48, "highest_filled_level": {"over_the_film's_valence_edge_eV": 1.93, "share_on_the_guest": 0.47}, "lowest_empty_level": {"over_the_film's_valence_edge_eV": 2.64, "share_on_the_guest": 0.46}, "atoms_within_3.6_Å_of_the_guest_xyz": "O 0.06 1.26 2.26; O 1.65 2.26 -0.24; O 0.94 -2.66 0.81; O -1.07 0.62 -2.68; O 0.18 -2.07 -2.13; Al -1.26 0.14 2.71; Mg 1.96 1.61 1.59; Mg -3.01 -0.52 -0.04; Al 2.39 -1.69 0.90; O -2.75 1.43 -0.33; O 2.75 -1.23 -0.85; O -2.46 -0.91 1.81; Al -1.14 -1.14 -2.81; Al 0.54 -3.16 -0.82; O 1.61 0.77 -2.79; O -2.50 -1.52 -1.65; O 3.23 0.00 1.24; Mg 1.90 -1.22 -2.66; Al -2.40 1.55 -2.03; Al 2.44 1.88 -1.80"}}}, "+1": {"mean_from_its_crystal_eV": {"r²SCAN": 2.59, "r²SCAN+rVV10": 2.46, "PBEsol": 2.39}, "mean_from_the_free_atom_eV": {"r²SCAN": -0.84, "r²SCAN+rVV10": -1.35, "PBEsol": -1.34, "HSE06": -0.5, "DD-PBE0": -0.68}, "r²SCAN_lowest_sites": {"cell 1": {"from_its_crystal_eV": 2.86, "charge_correction_in_that_eV": 0.21, "film's_bonds_changed": "none", "neighbours_Å": "O 2.03, O 2.04, Al 2.83", "guest's_Bader_charge_e": 0.3, "cell's_moment_μB": 0, "atoms_within_3.6_Å_of_the_guest_xyz": "O 0.47 1.90 -0.55; O -0.91 -1.49 1.05; O 2.30 -1.20 0.85; Al -1.23 -0.35 2.46; Al -0.93 1.99 -1.72; Al 2.34 -1.21 -1.02; O -1.95 -1.30 -1.62; Mg -0.22 2.67 1.19; O -2.41 1.60 -0.61; O -1.21 1.39 2.32; Mg 0.90 -2.27 1.79; O 2.73 0.54 -1.40; Al 2.25 2.04 -0.74; Al -2.15 -2.34 0.03; Al -3.02 0.01 -1.10; O -1.49 0.85 -2.93; O 1.54 -2.95 -0.96; O 1.70 -1.32 -2.76; O 2.01 0.81 2.76; O 0.22 -0.98 3.37"}, "cell 2": {"from_its_crystal_eV": 2.32, "charge_correction_in_that_eV": 0.18, "film's_bonds_changed": "none", "neighbours_Å": "O 2.13, O 2.14, O 2.62, Mg 3.01", "guest's_Bader_charge_e": 0.4, "cell's_moment_μB": 0, "highest_filled_level": {"over_the_film's_valence_edge_eV": 0.11, "share_on_the_guest": 0.51}, "atoms_within_3.6_Å_of_the_guest_xyz": "O 0.28 0.41 2.07; O -0.59 -0.07 -2.06; O 2.07 1.59 0.02; O -2.71 0.75 -0.16; Al -2.09 0.86 -1.78; Mg -2.74 -1.23 0.18; Mg 2.29 0.98 1.91; Al -0.90 -0.65 2.95; Al -0.79 -1.82 -2.55; O 2.01 0.09 -2.55; O -2.00 -1.67 1.96; O 0.54 -2.72 -1.86; Al -0.27 2.29 2.52; O -2.18 -2.22 -1.42; Al 2.84 1.20 -1.54; Al 1.35 3.20 0.01; O -0.06 3.34 1.08; O -1.98 1.75 2.32; O 1.18 -3.18 1.05"}}}, "+2": {"mean_from_its_crystal_eV": {"r²SCAN": 4.51, "r²SCAN+rVV10": 4.34, "PBEsol": 4.08}, "mean_from_the_free_atom_eV": {"r²SCAN": 1.08, "r²SCAN+rVV10": 0.52, "PBEsol": 0.34, "HSE06": 1.21, "DD-PBE0": 0.92}, "r²SCAN_lowest_sites": {"cell 1": {"from_its_crystal_eV": 4.64, "charge_correction_in_that_eV": 0.63, "film's_bonds_changed": {"broken": {"Al–O": 5, "Mg–O": 6}, "made": {"Al–O": 5, "Mg–O": 10}}, "neighbours_Å": "O 2.02, O 2.03, O 2.35, O 2.40", "guest's_Bader_charge_e": 0.7, "cell's_moment_μB": 1.0, "guest's_Hirshfeld_moment_μB": 0.43, "highest_filled_level": {"over_the_film's_valence_edge_eV": -0.14, "share_on_the_guest": 0.37}, "lowest_empty_level": {"over_the_film's_valence_edge_eV": 0.8, "share_on_the_guest": 0.43}, "atoms_within_3.6_Å_of_the_guest_xyz": "O -1.50 1.36 0.04; O 1.72 -1.05 0.23; O -0.43 0.40 2.27; O -1.30 -0.66 -1.90; Al -0.43 2.75 -0.03; Al -2.07 0.79 1.70; O 2.26 0.57 -1.59; Mg -2.09 -1.89 -0.61; O -0.30 -2.96 -0.22; Al 2.26 -1.27 -1.60; O -2.86 -0.71 0.95; Al 1.09 1.45 -2.52; O 0.03 2.61 -1.71; Mg 3.05 0.60 0.44; Al 1.34 -2.82 0.54; O 0.85 2.89 1.13; Mg 1.01 1.66 2.70"}, "cell 2": {"from_its_crystal_eV": 4.38, "charge_correction_in_that_eV": 0.78, "film's_bonds_changed": "none", "neighbours_Å": "O 2.10, O 2.14, O 2.28, O 2.44", "guest's_Bader_charge_e": 0.82, "cell's_moment_μB": 1.0, "guest's_Hirshfeld_moment_μB": 0.49, "highest_filled_level": {"over_the_film's_valence_edge_eV": -0.86, "share_on_the_guest": 0.38}, "lowest_empty_level": {"over_the_film's_valence_edge_eV": 0.13, "share_on_the_guest": 0.49}, "atoms_within_3.6_Å_of_the_guest_xyz": "O 0.31 0.20 2.07; O -0.56 -0.26 -2.04; O 1.92 1.23 0.01; O -2.39 0.45 -0.07; Al -2.09 0.64 -1.81; Mg 2.33 0.73 1.98; Mg -2.75 -1.53 0.21; Al -0.85 -0.89 2.99; O 2.02 -0.17 -2.53; Al 1.35 2.96 0.02; O -1.89 -1.91 1.94; O -0.01 3.13 1.13; Al -0.23 2.10 2.59; Al -0.77 -2.06 -2.53; Al 2.85 0.94 -1.55; O -1.92 1.53 2.37; Al -2.77 1.90 0.91; O 0.56 -2.93 -1.80; O -2.15 -2.42 -1.40"}}}, "+3": {"mean_from_its_crystal_eV": {"r²SCAN": 6.49, "r²SCAN+rVV10": 6.28, "PBEsol": 5.73}, "mean_from_the_free_atom_eV": {"r²SCAN": 3.06, "r²SCAN+rVV10": 2.46, "PBEsol": 1.99, "HSE06": 2.9, "DD-PBE0": 2.52}, "r²SCAN_lowest_sites": {"cell 1": {"from_its_crystal_eV": 6.59, "charge_correction_in_that_eV": 1.5, "film's_bonds_changed": {"broken": {"Mg–O": 6}, "made": {"Mg–O": 4}}, "neighbours_Å": "O 1.97, O 2.00, O 2.04, O 2.08", "guest's_Bader_charge_e": 1.16, "cell's_moment_μB": 0, "lowest_empty_level": {"over_the_film's_valence_edge_eV": 0.94, "share_on_the_guest": 0.42}, "atoms_within_3.6_Å_of_the_guest_xyz": "O 0.47 0.07 1.91; O -0.02 -0.31 -1.98; O -1.15 -1.47 0.84; O 1.40 1.49 -0.38; O -1.98 1.92 0.09; O 1.99 -1.82 -0.76; Al 0.06 -1.74 2.26; Al -0.36 1.54 2.41; Mg 1.62 0.83 -2.29; Mg 0.60 -2.21 -1.98; O -2.64 -0.64 -1.57; Al 2.82 1.25 0.85; O 0.23 2.96 1.56; Al -1.47 -0.08 -3.04; Al -2.98 1.14 -1.23; Al 0.99 3.29 0.00; Al 2.74 -1.97 0.77; O -2.08 1.10 2.65"}, "cell 2": {"from_its_crystal_eV": 6.39, "charge_correction_in_that_eV": 1.69, "film's_bonds_changed": {"broken": {"Mg–O": 3}, "made": {"Mg–O": 4}}, "neighbours_Å": "O 1.98, O 1.99, O 2.04, O 2.12, Mg 3.25", "guest's_Bader_charge_e": 1.16, "cell's_moment_μB": 0, "lowest_empty_level": {"over_the_film's_valence_edge_eV": 0.55, "share_on_the_guest": 0.42}, "atoms_within_3.6_Å_of_the_guest_xyz": "O -0.84 1.55 0.89; O 1.65 0.96 0.56; O -1.98 -0.44 -0.24; O 1.25 -1.53 -0.78; O -0.51 0.41 -2.72; Al -2.55 1.34 0.13; Mg 1.32 0.43 2.58; Mg 0.77 2.84 0.40; O -0.68 -0.20 2.92; O 1.47 -1.51 2.15; Al 2.16 -2.12 0.69; Mg -0.41 -2.20 2.35; Al -0.93 2.10 -2.42; O 0.42 2.94 -1.59; Al 3.34 0.61 0.13; Al -1.55 1.41 2.80; Al 0.46 -3.32 -1.13; O -2.28 2.38 -1.29; Al -3.11 -1.59 0.59; O 0.66 -3.46 0.73"}}}}, "run_times": ["the guest's starting places, by geometry alone, 2 runs: 5 to 6 s each on 4 vCPUs (AMD EPYC 9755).", "relaxations with a learned potential, and not DFT, 20 runs (106 atoms): 6 to 20 s each on one shared H100.", "relaxations at each charge, in r²SCAN at the searches' cutoff, in our DFT code, 2 runs (106 atoms): 108 to 143 s each on one H100.", "relaxations at each charge, in r²SCAN at the searches' cutoff, in our DFT code, 10 runs (106 atoms): 135 to 694 s each on 4 vCPUs (AMD EPYC 9755).", "relaxations of the film with the guest taken out, in r²SCAN at the searches' cutoff, in our DFT code, 3 runs (105 atoms): 81 to 372 s each on 4 vCPUs (AMD EPYC 9755).", "single points in r²SCAN, with the search for lower states, in our DFT code, 3 runs (105 atoms): 38 to 82 s each on 8 vCPUs (AMD EPYC 9755).", "single points in r²SCAN, then r²SCAN+rVV10, then PBEsol, with the search for lower states, in our DFT code, 12 runs (105 to 106 atoms): 49 to 221 s each on 8 vCPUs (AMD EPYC, AMD EPYC 9755).", "single points in HSE06, then DD-PBE0, with the search for lower states, in our DFT code, 2 runs (105 atoms): 14 to 19 s each on one H200.", "single points in HSE06, then DD-PBE0, with the search for lower states, in our DFT code, 10 runs (106 atoms): 15 to 31 s each on one H100.", "the free atom in r²SCAN, in our DFT code (1 atoms): 26 s on 8 vCPUs (AMD EPYC).", "the free atom in r²SCAN+rVV10, in our DFT code (1 atoms): 33 s on 8 vCPUs (AMD EPYC).", "the free atom in PBEsol, in our DFT code (1 atoms): 16 s on 8 vCPUs (AMD EPYC).", "the free atom in HSE06, in our DFT code (1 atoms): 22 s on 8 vCPUs (AMD EPYC).", "the free atom in DD-PBE0, in our DFT code (1 atoms): 46 s on 8 vCPUs (AMD EPYC 9755).", "the guest's own crystal, relaxed in r²SCAN, in our DFT code (1 atoms): 10 s on 8 vCPUs (AMD EPYC).", "the guest's own crystal, relaxed in r²SCAN+rVV10, in our DFT code (1 atoms): 11 s on 8 vCPUs (AMD EPYC).", "the guest's own crystal, relaxed in PBEsol, in our DFT code (1 atoms): 8 s on 8 vCPUs (AMD EPYC)."]}